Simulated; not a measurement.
{"material": "Pa-3 PdSb₂(100) on C2/m Ni₃Sn₄(001)", "family": "joints between two conductors", "design": {"substrate": "Ni3Sn4", "film": "PdSb2", "fit": 1}, "method": "One abrupt interface between two stoichiometric slabs in vacuum, at 0 K, with the film strained to the substrate. Indices are on the axes of each space group's standard setting. Each crystal was relaxed beforehand in r²SCAN+rVV10 in VASP. The learned potential PET-MAD ranked its faces and endings, and with D3 chose the arrangement, and but for magnetic metals and some other magnets set the film's thinning and inner displacements and each slab's far face, which DFT holds as they are. r²SCAN+rVV10 in our DFT code (PAW, 480 eV, dipole correction) relaxed up to 6 Å on each side of the interface, and the same atoms of each slab alone, for up to three pairs of endings. The values are those of the pair with the highest work of separation less the cost of its two cuts, which is the potential's less what the bare slabs gain in DFT.", "check_against_measurements": {"summary": "The works were compared with published values for 30 pairs. The 6 pairs of solid elements, whose values rest on estimated surface energies, were 0.27 J/m² off (root mean square), but the 24 of a metal on a carbide, nitride or boride, mostly measured as liquid drops and then raised by 28% (the median by which the solid metals' calculated surface energies exceed their liquids' measured surface tensions), were 1.3 J/m² too high on average, and their differences hardly beat predicting none (1.15 against 1.26 J/m²). The work functions of 41 faces, nearly all of elements, were 0.31 eV off, and 0.11 eV too low on average. Works between other compounds, and the distance, are unchecked. About a fifth of the library was added after this comparison: most of its magnets, ordered alloys and semimetals, every crystal of over 24 atoms, and those with Pr, Nd or a noble gas.", "properties": {"work of separation": {"bar": "missed, with an error in a change of 1.18 J/m², against a bar of 0.45 and 1.44 for predicting no change", "least_change_taken_as_resolved": "1.45 J/m²"}, "contact potential": {"bar": "missed, with an error in a change of 0.41 eV, against a bar of 0.30 and 0.82 for predicting no change", "least_change_taken_as_resolved": "0.45 eV"}}}, "warnings": ["Nothing tests how far the two crystals would react in time, or whether this interface could be grown. Other faces, endings or oxygen contents can give very different values."], "substrate": {"formula": "Ni3Sn4", "space_group": "C2/m", "lattice_lengths_A": [12.135, 4.041, 5.201], "face": "(001)", "cells_in_the_ending": 1, "outer_planes_before_relaxing": "NiSn, Sn at 0.7 Å, Ni at 1.7 Å, Sn at 2.6 Å", "on_the_relaxed_bare_face": "each element's outermost atom lies at a depth of 0.0 Å for Sn and 0.1 Å for Ni", "bare_work_function_eV": 4.44}, "film": {"formula": "PdSb2", "space_group": "Pa-3", "lattice_lengths_A": [6.495, 6.495, 6.495], "face": "(100)", "cells_in_the_ending": 1, "outer_planes_before_relaxing": "Sb₂, Pd₂ at 0.8 Å, Sb₂ at 1.6 Å", "on_the_relaxed_bare_face": "each element's outermost atom lies at a depth of 0.0 Å for Sb and 1.0 Å for Pd", "note": "The lattice lengths are the unstrained crystal's, and the bare levels the strained film's.", "bare_work_function_eV": 4.72}, "fit": "3 cells of PdSb₂(100) on 5 of Ni₃Sn₄(001), with [010] along [1-10], in 122.6 Å² and 177 atoms; the film is strained by −1.5% and −1.6% in the plane and +1.6% along its normal", "values": {"work_of_separation_J_per_m2": 1.32, "shortest_distance_across_A": 2.46, "contact_potential_eV": 0.28}, "standard_errors": {}, "definitions": {"work_of_separation_J_per_m2": "The energy to part the interface into two relaxed slabs, with the film still strained.", "shortest_distance_across_A": "The shortest distance between an atom of the substrate and one of the film.", "contact_potential_eV": "The film's work function less the substrate's, on the bare faces that join."}, "search": ["the learned potential PET-MAD, with D3's dispersion, relaxed 32 placings, and has a work of separation of 1.49 J/m² for this one", "Ni₃Sn₄ ends, before relaxing and in one cell of its face, in NiSn, Sn at 0.7 Å, Ni at 1.7 Å, Sn at 2.6 Å", "PdSb₂ ends, before relaxing and in one cell of its face, in Sb₂, Pd₂ at 0.8 Å, Sb₂ at 1.6 Å"], "other_endings": [], "bonding": "shortest distance across 2.46 Å (Sb–Ni, the film's atom first); contacts within 1.17 times their covalent radii and 0.7 Å of both atoms' shortest: Sb–Ni 4.1 per nm² at 2.46–2.62 Å, Sb–Sn 6.5 per nm² at 2.80–3.24 Å, Pd–Sn 2.4 per nm² at 2.87–2.96 Å, Pd–Ni 1.6 per nm² at 2.97–3.07 Å", "structure": {"cell_A": [[2.02, 6.068, 0.0], [-18.183, 6.068, 0.0], [0.0, 0.0, 40.32]], "symbols": "Ni Sn Sn Ni Sn Sn Ni Ni Sn Sn Ni Sn Sn Ni Ni Sn Sn Ni Sn Sn Ni Ni Sn Sn Ni Sn Sn Ni Ni Sn Sn Ni Sn Sn Ni Ni Sn Sn Ni Sn Sn Ni Ni Sn Sn Ni Sn Sn Ni Ni Sn Sn Ni Sn Sn Ni Ni Sn Sn Ni Sn Sn Ni Ni Sn Sn Ni Sn Sn Ni Ni Sn Sn Ni Sn Sn Ni Ni Sn Sn Ni Sn Sn Ni Ni Sn Sn Ni Sn Sn Ni Ni Sn Sn Ni Sn Sn Ni Ni Sn Sn Ni Sn Sn Ni Sb Sb Pd Pd Sb Sb Sb Sb Pd Pd Sb Sb Sb Sb Pd Pd Sb Sb Sb Sb Pd Pd Sb Sb Sb Sb Pd Pd Sb Sb Sb Sb Pd Pd Sb Sb Sb Sb Pd Pd Sb Sb Sb Sb Pd Pd Sb Sb Sb Sb Pd Pd Sb Sb Sb Sb Pd Pd Sb Sb Sb Sb Pd Pd Sb Sb Sb Sb Pd Pd Sb Sb", "substrate_atoms": 105, "positions_from_the_learned_potential_A": [[-14.14, 6.63, 6.93], [-12.12, 8.22, 6.84], [-14.14, 11.11, 7.3], [-14.14, 8.8, 8.35], [-14.14, 6.43, 9.37], [-12.12, 9.26, 9.9], [-14.14, 10.94, 10.06], [-14.14, 5.28, 11.7], [-12.12, 6.98, 11.81], [-14.14, 9.78, 12.44], [-14.14, 7.43, 13.38], [-14.14, 5.09, 14.32], [-12.12, 7.88, 14.96], [-14.14, 9.58, 15.07], [-12.15, 9.93, 16.72], [-16.17, 5.61, 16.87], [-14.14, 8.36, 17.49], [-14.23, 6.01, 18.49], [-11.94, 9.71, 19.34], [-12.23, 6.43, 20.01], [-14.22, 8.13, 20.08], [-10.1, 6.63, 6.93], [-8.08, 8.22, 6.84], [-12.12, 5.04, 7.3], [-10.1, 8.8, 8.35], [-10.1, 6.43, 9.37], [-8.08, 9.26, 9.9], [-12.12, 4.87, 10.06], [-10.1, 5.28, 11.7], [-8.08, 6.98, 11.81], [-10.1, 9.78, 12.44], [-10.1, 7.43, 13.38], [-10.1, 5.09, 14.32], [-8.08, 7.88, 14.96], [-10.1, 9.58, 15.07], [-10.13, 3.89, 16.69], [-12.18, 5.56, 16.85], [-10.06, 8.3, 17.36], [-10.16, 5.92, 18.41], [-10.18, 3.64, 19.51], [-8.05, 6.26, 19.92], [-10.05, 7.98, 19.84], [-6.06, 6.63, 6.93], [-6.06, 2.15, 6.84], [-8.08, 5.04, 7.3], [-8.08, 2.74, 8.35], [-6.06, 6.43, 9.37], [-6.06, 3.19, 9.9], [-8.08, 4.87, 10.06], [-6.06, 5.28, 11.7], [-4.04, 6.98, 11.81], [-8.08, 3.71, 12.44], [-6.06, 7.43, 13.38], [-6.06, 5.09, 14.32], [-4.04, 7.88, 14.96], [-8.08, 3.52, 15.07], [-6.04, 3.94, 16.7], [-8.1, 5.56, 16.82], [-6.1, 8.39, 17.33], [-6.02, 6.04, 18.32], [-6.28, 3.77, 19.42], [-3.94, 6.81, 19.96], [-6.15, 8.11, 19.78], [-0.0, 0.56, 6.93], [-16.16, 8.22, 6.84], [-0.0, 5.04, 7.3], [-0.0, 2.74, 8.35], [0.0, 0.36, 9.37], [-16.16, 9.26, 9.9], [0.0, 4.87, 10.06], [-16.16, 11.34, 11.7], [-16.16, 6.98, 11.81], [0.0, 3.71, 12.44], [0.0, 1.36, 13.38], [-16.16, 11.15, 14.32], [-16.16, 7.88, 14.96], [0.0, 3.52, 15.07], [-16.16, 9.99, 16.64], [0.02, 5.65, 16.88], [0.02, 2.41, 17.46], [0.03, 0.1, 18.44], [-16.08, 9.88, 19.21], [-16.28, 6.35, 20.23], [0.14, 2.32, 20.07], [-2.02, 6.63, 6.93], [-2.02, 2.15, 6.84], [-4.04, 5.04, 7.3], [-4.04, 2.74, 8.35], [-2.02, 6.43, 9.37], [-2.02, 3.19, 9.9], [-4.04, 4.87, 10.06], [-2.02, 5.28, 11.7], [-2.02, 0.92, 11.81], [-4.04, 3.71, 12.44], [-4.04, 1.36, 13.38], [-2.02, 5.09, 14.32], [-2.02, 1.81, 14.96], [-4.04, 3.52, 15.07], [-1.99, 3.95, 16.7], [-3.99, 5.63, 16.86], [-4.02, 2.47, 17.49], [-1.98, 6.22, 18.41], [-1.94, 3.9, 19.42], [-1.95, 0.81, 19.91], [-4.04, 2.47, 20.12], [-17.71, 6.23, 33.48], [-14.25, 6.5, 33.48], [-16.11, 8.07, 32.44], [-12.05, 10.15, 32.44], [-14.6, 10.16, 31.89], [0.01, 3.52, 31.9], [-0.7, 0.45, 30.19], [-15.35, 6.99, 30.19], [-12.84, 7.02, 29.35], [-14.87, 11.05, 29.34], [-12.84, 9.54, 28.49], [-16.38, 9.04, 28.5], [-17.42, 6.0, 26.91], [-13.89, 6.49, 26.93], [-15.89, 8.02, 26.06], [-11.86, 10.05, 26.01], [-14.39, 10.05, 25.2], [0.25, 3.43, 25.22], [-0.77, 0.37, 23.61], [-15.37, 6.96, 23.64], [-12.87, 7.0, 22.75], [-14.9, 11.12, 22.75], [-13.08, 9.49, 21.95], [-16.43, 9.04, 22.0], [-5.58, 2.19, 33.48], [-2.13, 2.46, 33.48], [-3.99, 4.02, 32.44], [0.08, 6.1, 32.44], [-2.48, 6.12, 31.89], [-6.05, 5.54, 31.9], [-6.76, 2.47, 30.19], [-3.23, 2.94, 30.19], [-0.72, 2.97, 29.35], [-2.75, 7.01, 29.34], [-0.72, 5.5, 28.49], [-4.26, 4.99, 28.5], [-5.26, 1.93, 26.92], [-1.76, 2.44, 26.93], [-3.77, 3.95, 26.04], [0.26, 5.98, 26.05], [-2.28, 5.97, 25.16], [-5.74, 5.55, 25.2], [-6.62, 2.59, 23.71], [-3.24, 2.78, 23.63], [-0.74, 2.84, 22.79], [-2.84, 6.93, 22.68], [-0.86, 5.35, 22.08], [-4.4, 4.56, 21.74], [-11.64, 4.21, 33.48], [-8.19, 4.48, 33.48], [-10.05, 6.05, 32.44], [-5.99, 8.12, 32.44], [-8.54, 8.14, 31.89], [-12.11, 7.57, 31.9], [-12.82, 4.49, 30.19], [-9.29, 4.97, 30.19], [-6.78, 5.0, 29.35], [-8.81, 9.03, 29.34], [-6.78, 7.52, 28.49], [-10.32, 7.01, 28.5], [-11.36, 4.04, 26.93], [-7.78, 4.54, 26.9], [-9.81, 6.04, 26.05], [-5.75, 8.07, 26.08], [-8.28, 8.08, 25.3], [-11.88, 7.51, 25.23], [-12.89, 4.5, 23.53], [-9.24, 5.11, 23.58], [-6.77, 5.11, 22.78], [-8.74, 9.2, 22.93], [-6.69, 7.71, 22.16], [-10.32, 7.32, 22.2]], "relaxed_positions_A": [[-14.14, 6.63, 6.93], [-12.12, 8.22, 6.84], [-14.14, 11.11, 7.3], [-14.14, 8.8, 8.35], [-14.14, 6.43, 9.37], [-12.12, 9.26, 9.9], [-14.14, 10.94, 10.06], [-14.14, 5.28, 11.7], [-12.12, 6.98, 11.81], [-14.14, 9.78, 12.44], [-14.14, 7.43, 13.38], [-14.14, 5.09, 14.32], [-12.12, 7.88, 14.96], [-14.14, 9.58, 15.07], [-12.14, 9.95, 16.74], [-16.17, 5.62, 16.86], [-14.13, 8.38, 17.47], [-14.22, 6.02, 18.48], [-11.92, 9.72, 19.34], [-12.22, 6.4, 20.03], [-14.21, 8.1, 20.05], [-10.1, 6.63, 6.93], [-8.08, 8.22, 6.84], [-12.12, 5.04, 7.3], [-10.1, 8.8, 8.35], [-10.1, 6.43, 9.37], [-8.08, 9.26, 9.9], [-12.12, 4.87, 10.06], [-10.1, 5.28, 11.7], [-8.08, 6.98, 11.81], [-10.1, 9.78, 12.44], [-10.1, 7.43, 13.38], [-10.1, 5.09, 14.32], [-8.08, 7.88, 14.96], [-10.1, 9.58, 15.07], [-10.13, 3.91, 16.7], [-12.17, 5.57, 16.85], [-10.07, 8.31, 17.37], [-10.17, 5.94, 18.4], [-10.16, 3.66, 19.46], [-8.07, 6.19, 19.95], [-10.01, 8.0, 19.86], [-6.06, 6.63, 6.93], [-6.06, 2.15, 6.84], [-8.08, 5.04, 7.3], [-8.08, 2.74, 8.35], [-6.06, 6.43, 9.37], [-6.06, 3.19, 9.9], [-8.08, 4.87, 10.06], [-6.06, 5.28, 11.7], [-4.04, 6.98, 11.81], [-8.08, 3.71, 12.44], [-6.06, 7.43, 13.38], [-6.06, 5.09, 14.32], [-4.04, 7.88, 14.96], [-8.08, 3.52, 15.07], [-6.05, 3.94, 16.71], [-8.11, 5.56, 16.82], [-6.11, 8.37, 17.34], [-6.04, 6.01, 18.33], [-6.32, 3.72, 19.4], [-3.95, 6.76, 20.01], [-6.18, 8.06, 19.79], [-0.0, 0.56, 6.93], [-16.16, 8.22, 6.84], [-0.0, 5.04, 7.3], [-0.0, 2.74, 8.35], [0.0, 0.36, 9.37], [-16.16, 9.26, 9.9], [0.0, 4.87, 10.06], [-16.16, 11.34, 11.7], [-16.16, 6.98, 11.81], [0.0, 3.71, 12.44], [0.0, 1.36, 13.38], [-16.16, 11.15, 14.32], [-16.16, 7.88, 14.96], [0.0, 3.52, 15.07], [-16.16, 10.02, 16.65], [0.02, 5.66, 16.87], [0.01, 2.42, 17.47], [0.04, 0.09, 18.45], [-16.08, 9.87, 19.22], [-16.27, 6.34, 20.25], [0.14, 2.27, 20.06], [-2.02, 6.63, 6.93], [-2.02, 2.15, 6.84], [-4.04, 5.04, 7.3], [-4.04, 2.74, 8.35], [-2.02, 6.43, 9.37], [-2.02, 3.19, 9.9], [-4.04, 4.87, 10.06], [-2.02, 5.28, 11.7], [-2.02, 0.92, 11.81], [-4.04, 3.71, 12.44], [-4.04, 1.36, 13.38], [-2.02, 5.09, 14.32], [-2.02, 1.81, 14.96], [-4.04, 3.52, 15.07], [-1.99, 3.96, 16.71], [-4.0, 5.62, 16.86], [-4.01, 2.47, 17.49], [-1.99, 6.2, 18.4], [-1.93, 3.87, 19.44], [-1.96, 0.75, 19.92], [-4.06, 2.4, 20.11], [-17.69, 6.25, 33.48], [-14.24, 6.52, 33.48], [-16.1, 8.08, 32.44], [-12.03, 10.16, 32.45], [-14.59, 10.18, 31.9], [0.02, 3.54, 31.9], [-0.69, 0.46, 30.19], [-15.34, 7.0, 30.19], [-12.83, 7.04, 29.35], [-14.86, 11.07, 29.35], [-12.83, 9.56, 28.49], [-16.37, 9.05, 28.5], [-17.38, 5.98, 26.91], [-13.85, 6.5, 26.92], [-15.86, 8.0, 26.07], [-11.83, 10.05, 26.02], [-14.35, 10.04, 25.21], [0.31, 3.44, 25.23], [-0.77, 0.36, 23.63], [-15.37, 6.99, 23.62], [-12.87, 6.98, 22.77], [-14.89, 11.11, 22.77], [-13.11, 9.47, 21.94], [-16.48, 9.07, 22.0], [-5.57, 2.21, 33.48], [-2.12, 2.47, 33.48], [-3.98, 4.04, 32.44], [0.09, 6.12, 32.45], [-2.47, 6.13, 31.9], [-6.04, 5.56, 31.9], [-6.75, 2.49, 30.19], [-3.22, 2.96, 30.19], [-0.71, 2.99, 29.35], [-2.73, 7.02, 29.35], [-0.71, 5.51, 28.49], [-4.25, 5.01, 28.5], [-5.23, 1.93, 26.93], [-1.71, 2.45, 26.93], [-3.73, 3.97, 26.08], [0.3, 5.99, 26.07], [-2.22, 6.0, 25.19], [-5.69, 5.55, 25.23], [-6.65, 2.58, 23.71], [-3.23, 2.88, 23.67], [-0.76, 2.85, 22.83], [-2.78, 7.02, 22.72], [-0.88, 5.36, 22.11], [-4.47, 4.46, 21.68], [-11.63, 4.23, 33.48], [-8.18, 4.5, 33.48], [-10.04, 6.06, 32.44], [-5.97, 8.14, 32.45], [-8.53, 8.16, 31.9], [-12.1, 7.58, 31.9], [-12.81, 4.51, 30.19], [-9.28, 4.98, 30.19], [-6.77, 5.01, 29.35], [-8.8, 9.05, 29.35], [-6.77, 7.53, 28.49], [-10.31, 7.03, 28.5], [-11.33, 4.02, 26.92], [-7.74, 4.55, 26.91], [-9.78, 6.04, 26.07], [-5.71, 8.08, 26.09], [-8.23, 8.07, 25.31], [-11.83, 7.5, 25.23], [-12.91, 4.47, 23.53], [-9.25, 5.11, 23.6], [-6.78, 5.09, 22.81], [-8.73, 9.17, 22.94], [-6.69, 7.67, 22.16], [-10.33, 7.31, 22.21]], "largest_force_eV_per_A": 0.024}, "run_times": ["structure search with the learned potential PET-MAD and D3 (177 atoms): 284 s on 16 vCPUs (Intel Xeon).", "r²SCAN+rVV10 relaxation of a slab in our DFT code, 3 runs (72 to 177 atoms): 343 to 2,393 s each on 16 vCPUs (Intel Xeon).", "r²SCAN+rVV10 single point of a slab in our DFT code (177 atoms): 536 s on 60 vCPUs (Intel Xeon).", "r²SCAN+rVV10 single point of a slab in our DFT code, 2 runs (72 to 105 atoms): 165 to 196 s each on 16 vCPUs (AMD EPYC, Intel Xeon)."]}